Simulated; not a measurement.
{"formula": "Mg2AsN3", "space_group": "Cmc2_1", "property": "point defect", "of": {"defect": "Li on Mg's site"}, "method": {"name": "HSE06 supercell at one k-point, with the atoms held where r²SCAN left them after a search in PBEsol, and corrected for its size", "program": "VASP 6.6.1, with our DFT code for the band gap and the permittivities, and pydefect 0.10.1 for the correction", "known_error": "Only two deep acceptors' levels were checked, which were 0.06 and 0.13 eV deeper than measured; it binds localised holes less deeply than our study in r²SCAN, by up to 2 eV in the widest gaps."}, "notes": ["Charges from +1 to −1 were calculated, in a supercell of 72 atoms whose images lie 9.9 Å apart. There, at one mean-value k-point, away from Γ, VASP relaxed ten defect structures with PBEsol, and then, with r²SCAN, the best at each charge that the defect held. A relaxation stops, often at its first step in the second functional, once it is predicted to gain under 4 meV more in the first or 8 meV in the second, and that gain is counted. One that runs out of steps may have up to 50 meV left. The size correction (after Kumagai and Oba) uses a static permittivity of 7.6 to 10.5 by axis.", "Only the nearest neighbours are listed, so longer bonds may be left out.", "The remaining notes are on the crystal's structure and ground state.", "The gap in r²SCAN is typically 20 to 30% too narrow, by our tests."], "caution": "Some of these results are doubtful; see the notes after them.", "structure": {"cell": {"a": 9.93, "b": 5.745, "c": 5.036}, "sites": [["Mg", "8b", 0.1661, 0.163, 0], ["As", "4a", 0, 0.3334, 0.5005], ["N", "4a", 0, 0.3675, 0.8674], ["N", "8b", 0.1494, 0.1884, 0.4138]], "relaxed_in": "r²SCAN", "starting_structure": "a calculated one, made by putting other elements into a structure from the Materials Project or the Crystallography Open Database and relaxing it with the learned potential PET-OMat"}, "values": {"host_band_gap_eV": 4.1, "stable_charges": [0, -1], "further_charges_may_be_stable": true, "transition_levels": [{"charges": "0/-1", "above_valence_band_eV": 0.75, "below_conduction_band_eV": 3.36}]}, "ground_state": {"method": "r²SCAN", "program": "our DFT code", "energy_above_hull_meV_per_atom": 0, "magnetic_order": "none"}, "notes_on_the_results": {"notes": ["VASP then ran HSE06 on two of the defect's structures and on the perfect cell, with the atoms held. Those are the states that were stable in r²SCAN or might become so, and the hybrid hasn't tested any other charge. The valence-band top is the perfect cell's highest level, moved by r²SCAN's step from its k-point to the true top, and the gap of 4.1 eV is HSE06's by our DFT code.", "As the Fermi level rises through the gap, the defect's charge goes from 0 to −1. (0/−1) lies 0.75 eV above the valence-band top and 3.36 eV below the conduction-band bottom. No positive state was found to be stable in the gap (but no starting structure put a second hole into the first one's distortion).", "Counting from the valence-band top, the study from r²SCAN's energies, in the same gap, has (0/−1) at 1.03 eV. That study's energy at a charge of 0 isn't plain r²SCAN's, whose self-interaction tends to spread a carrier. The trapped hole's energy is taken from its orbital, as calculated in the same structure without that carrier.", "At a charge of −1, it has 4 N at 2.07 to 2.16 Å, where Mg had 4 N at 2.07 to 2.13 Å. At a charge of 0, with one unpaired electron and 66% of the atoms' spin on one N, it has 4 N at 2.04 to 2.37 Å, where Mg had 4 N at 2.07 to 2.13 Å.", "With self-interaction taken out, the study in r²SCAN traps a hole 1.03 eV from the valence-band top, at a charge of 0. Methods can differ by half an eV or more on such a carrier, even on one structure.", "HSE06 often makes so wide a gap too narrow, by a few tenths of an eV or, in the widest, by over 2 eV, so levels may lie further from one edge or both than is given, and one just inside the true gap may be missed."]}, "run_times": {"this_property": ["Our DFT code, r²SCAN single point (12 atoms, 72 k-points): 6 s on 4 vCPUs (Intel Xeon 6975P-C).", "Our DFT code, HSE06 single point with band energies (12 atoms, 36 k-points, bands at 3 k-points): 38 s on 16 vCPUs (Intel Xeon).", "Our DFT code, r²SCAN single point with band energies (12 atoms, 126 k-points, bands at 4 k-points): 8 s on 4 vCPUs (AMD EPYC 9R14).", "Our DFT code, r²SCAN DFPT Γ-point phonons, permittivity and Born charges with their ground state (12 atoms, 72 k-points, further k-points of its own for the field's response): 28 s on 16 vCPUs (AMD EPYC).", "pydefect, finite-size charge corrections, 17 runs: 2 to 4 s each on 4 vCPUs, summing to 38 s.", "Its runs, timed or not, include those on the perfect crystal, and the semilocal search for the defect's structures."]}}